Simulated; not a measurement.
{"formula": "Rh2O3", "space_group": "R-3c", "property": "relaxed structure and ground state", "method": {"name": "B3LYP", "program": "dft", "in_general": "The crystal is relaxed with density functional theory in a plane-wave PAW code, using B3LYP, a hybrid functional that was fitted to molecules, with a fifth of exact exchange, with spin. DFT starts from a learned potential's guess (PET-MAD or PET-OMat) where that lies near the starting structure, and from the starting structure too where the guess goes far. A few collinear magnetic orders are tried wherever a moment survives, and the relaxation keeps the starting symmetry unless such an order lowers it. All this is at 0 K, for perfectly ordered crystals, without zero-point energy, spin–orbit coupling, a Hubbard U or long-range dispersion forces. Here r²SCAN relaxes each crystal first and searches its magnetic orders. B3LYP then relaxes it again on a coarser k-mesh, and its energy is corrected to the usual mesh by the change that r²SCAN shows between the two. In HSE06, where we tested it, that leaves an error of about 2 meV per atom in an insulator, and up to 20 in a metal. Where both functionals give a crystal no moments and a gap of over 0.15 eV, and r²SCAN shows that the coarser mesh displaces its structure, that is corrected in the same way."}, "values": {"volume_Å3_per_atom": 10.83, "density_g_per_cm3": 7.78, "formation_energy_eV_per_atom": -0.993, "band_gap_eV": 2.75, "least_direct_gap_eV": 2.94, "magnetic_order": "none"}, "structure": {"cell": {"a": 5.174, "c": 14.013}, "sites": [["Rh", "12c", 0, 0, 0.1517], ["O", "18e", 0.2995, 0, 0.25]], "relaxed_in": "B3LYP", "starting_structure": "a calculated one from the Materials Project", "before_relaxation": {"space_group": "R-3c", "cell": {"a": 5.143, "c": 13.887}, "sites": [["Rh", "12c", 0, 0, 0.1508], ["O", "18e", 0.2999, 0, 0.25]]}}, "notes_on_the_results": {"notes": ["Relaxed Rh₂O₃: space group R-3c, 10 atoms in the primitive cell, 10.83 Å³ per atom, 7.78 g/cm³", "Neighbours: Rh has 6 O (3 at 2.06 and 3 at 2.07 Å) [RhO₆ octahedron, angles 81 to 100°]. O has 4 Rh (2 at 2.06 and 2 at 2.07 Å). The shortest Rh–Rh distance is 2.76 Å.", "Formation energy: −0.993 eV per atom, from fcc Rh (space group Fm-3m) and O₂ molecules.", "Magnetism: no moments. No lower state with moments came from a search in r²SCAN, or from a start with high spins in B3LYP.", "r²SCAN had relaxed the crystal to 10.58 Å³ per atom.", "Band gap (B3LYP): 2.75 eV, indirect, from Γ to a point near k = (0, 0.43, 0.75). The least direct gap is 2.94 eV, at a point near k = (0, 0.18, 0.19). On this structure r²SCAN's gap is 0.92 eV, from Γ to the zone-boundary point k = (0, 0.5, 1), and its least direct gap is 1.14 eV. Here k is in the reciprocal axes of the conventional cell."]}, "run_times": {"this_calculation": ["r²SCAN single point, 5 runs (10 atoms): from 4 s (108 k-points) to 13 s (108 k-points, spin-polarised) on 4 vCPUs (Intel Xeon), summing to 43 s.", "r²SCAN relaxation (10 atoms, 6×6×6 k-mesh, 4 steps): 14 s on 4 vCPUs (AMD EPYC).", "B3LYP single point, 5 runs (10 atoms): from 23 s (108 k-points) to 59 s (108 k-points, spin-polarised) on 16 vCPUs (Intel Xeon), summing to 3.6 min.", "PBEsol+U single point (10 atoms, 3×3×3 k-mesh, spin-polarised): 4 s on 4 vCPUs (Intel Xeon).", "B3LYP relaxation (10 atoms, 108 k-points, 6 steps): 1.9 min on 16 vCPUs (Intel Xeon).", "r²SCAN single point with band energies, 3 runs (10 atoms, 6×6×6 k-mesh): from 6 s (bands at 11 k-points) to 19 s (bands at 162 k-points) on 4 vCPUs (Intel Xeon), summing to 33 s.", "B3LYP single point with band energies (10 atoms, 196 k-points, bands at 2 k-points): 69 s on 16 vCPUs (Intel Xeon).", "Together these used 1.9 vCPU-hours."]}}